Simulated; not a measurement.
{"formula": "K5InBr6", "space_group": "C2/m", "property": "refractive index and optical absorption", "method": {"name": "r²SCAN+rVV10 by independent particles, moved to HSE06's gap, without excitons, local fields, phonons or spin–orbit coupling", "program": "dft", "known_error": "In our tests on 54 crystals with direct gaps over 1.2 eV, it missed the refractive index measured below the gap by 3% on average, while Abbe numbers were about a quarter too high, and absorption near the edge was often only half the measured."}, "notes": ["The onsets rest on HSE06's gap, which is too narrow in such halides, and leave out excitons, which lower a real edge and so take back part of that error. In our tests on five, that gap lay from 1.5 eV under the measured edge of absorption to 0.3 above it.", "Coordinates of k are in the reciprocal axes of the conventional cell.", "The remaining notes are on the crystal's structure and ground state.", "The gap of a halide in r²SCAN+rVV10 is typically 25 to 35% too narrow, by our tests."], "structure": {"cell": {"a": 8.022, "b": 13.887, "c": 8.015, "beta": 109.48}, "sites": [["K", "2a", 0, 0, 0], ["K", "4g", 0, 0.3352, 0], ["K", "4h", 0, 0.1672, 0.5], ["In", "2d", 0, 0.5, 0.5], ["Br", "4i", 0.2472, 0, 0.7504], ["Br", "8j", 0.2479, 0.168, 0.248]], "relaxed_in": "r²SCAN+rVV10", "starting_structure": "a calculated one from the Alexandria database"}, "values": {"refractive_index_at_long_wavelengths": 1.74, "electronic_permittivity": 3.02, "refractive_index_at_589_nm": 1.79, "birefringence_at_long_wavelengths": 0.0, "birefringence_at_589_nm": 0.0, "abbe_number": 21, "onset_of_direct_absorption_at_1_per_μm_eV": 4.32, "onset_above_band_gap_eV": 0.02, "onset_of_direct_absorption_at_10_per_μm_eV": 4.55, "direct_absorption_at_589_nm_per_μm": 0, "efficiency_of_an_ideal_solar_cell_0.5_μm_thick_by_direct_absorption_percent": 0.0}, "ground_state": {"method": "r²SCAN+rVV10", "program": "dft", "energy_above_hull_meV_per_atom": 13, "magnetic_order": "none"}, "notes_on_the_results": {"notes": ["Every transition is moved up by 0.50 eV, which makes the least direct gap 4.30 eV, as in HSE06. That is also its band gap.", "The transition across r²SCAN+rVV10's least direct gap, at the zone-boundary point k = (0, 0, 0.5), is allowed: its Kane energy 2|p|²/m is 1.51 eV, as a mean over polarisations.", "Some polarisation reaches 1 per μm at 4.30 eV, and at 4.52 eV all of them do, a spread of 0.22 eV. The first polarisation lies perpendicular to the ab plane and the last along b, 90° apart.", "Up to 11 eV, the mean ε₂, smoothed by 0.1 eV, has peaks of 4.0 at 4.9 eV, 5.4 at 6.6 eV, 3.4 at 8.6 eV and 3.4 at 10.7 eV."]}, "run_times": {"this_property": ["HSE06 single point with band energies (12 atoms, 18 k-points, bands at 7 k-points): 18 s on 16 vCPUs (Intel Xeon).", "r²SCAN+rVV10 single point with independent-particle optics (12 atoms, 36 k-points, 122 bands, k·p interpolation between the k-points): 77 s on 4 vCPUs (Intel Xeon).", "r²SCAN+rVV10 single point with independent-particle optics (12 atoms, 36 k-points, 1 k-point for the optics, 34 empty bands): 53 s on 4 vCPUs (Intel Xeon).", "Together these used 13 vCPU-minutes."]}}